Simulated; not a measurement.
{"formula": "La3Pd7Ag2", "space_group": "R-3m", "property": "plasma frequency and Fermi velocity", "method": {"name": "r²SCAN", "program": "The DFT code and BoltzTraP2 26.3.1", "known_error": "In our tests on 28 metals, its plasma frequencies missed the measured ones by 13% in the median and were mostly too high, most of all in the magnets Fe and FeSn, at 1.7 and 2.6 times the measured."}, "notes": ["BoltzTraP2 interpolated the bands from 663 irreducible k-points. The sums over the Fermi surface are at 300 K, without spin–orbit coupling. The plasma frequency is Drude's, unscreened. All electrons are taken to have one mean free path λ, which isn't calculated. Correlations that make electrons heavier are left out."], "structure": {"cell": {"a": 5.512, "c": 26.925}, "sites": [["La", "3a", 0, 0, 0], ["La", "6c", 0, 0, 0.1377], ["Pd", "3b", 0, 0, 0.5], ["Pd", "18h", 0.1652, 0.8348, 0.2487], ["Ag", "6c", 0, 0, 0.3335]], "relaxed_in": "r²SCAN", "starting_structure": "a calculated one from the Alexandria database"}, "values": {"plasma_frequency_eV": 2.86, "rms_fermi_velocity_1e5_m_per_s": 3.52, "resistivity_times_mean_free_path_1e-16_ohm_m2": 22.7, "lowest_plasma_frequency_eV": 2.36, "highest_plasma_frequency_eV": 3.65, "resistivity_times_mean_free_path_along_best_axis_1e-16_ohm_m2": 14.3, "resistivity_times_mean_free_path_along_worst_axis_1e-16_ohm_m2": 32.2}, "ground_state": {"method": "r²SCAN", "program": "dft", "energy_above_hull_meV_per_atom": 37, "magnetic_order": "none"}, "notes_on_the_results": {"notes": ["The plasma frequency is 2.36 eV in the ab plane and 3.65 along c, with a root mean square of 2.86. On their own k-mesh, these sums have 0.50 states per eV and atom at the Fermi level.", "The resistivity times λ is 32.2 × 10⁻¹⁶ Ω m² in the ab plane and 14.3 along c, with a harmonic mean of 22.7."]}, "run_times": {"this_property": ["r²SCAN single point with band energies (12 atoms, 196 k-points, bands at 42 k-points): 53 s on 4 vCPUs (Intel Xeon).", "r²SCAN single point with band energies, 6 runs (12 atoms, 196 k-points): from 18 s (bands at 98 k-points) to 66 s (bands at 266 k-points) on 16 vCPUs (Intel Xeon), summing to 4.7 min.", "BoltzTraP2, band interpolation and Boltzmann transport, 4 runs (12 atoms, 9 bands): from 3 s (42 irreducible k-points) to 4 s (663 irreducible k-points) on 4 vCPUs, summing to 13 s.", "Together these used 80 vCPU-minutes."]}}